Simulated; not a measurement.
{"subject": "A step of wet etching: the Si–O bond of Si(OH)₃–OPO(OH)₂, attacked in water by water, helped by NH₃, with 3 further water molecules", "context": "The cluster is a free molecule that stands for one site of phosphosilicate glass, with no lattice to hold it. The etchant is met in ammonia and the SC-1 clean. Clusters and etchants are crossed systematically, so this needn't be a workable etch, and one step's rate isn't a film's etch rate.", "cluster_smiles": "O=P(O)(O)[O:2][Si:1](O)(O)O", "etchant_smiles": "[OH2:3].N", "numbered_atoms": "1 is the centre, 2 leaves it, and 3 or an atom like it attacks. Protons on N, O, S and halogens are free to move, so the names are of the starting forms.", "total_charge": 0, "method": {"search": "A learned potential (OrbMol-v2), with a correction for the solvent that we fitted to DFT, searched at random for the complexes, intermediates and saddles, with protons passing directly or by way of the other molecules. It kept only paths on which the named etchant breaks the named bond, though a water may bind the centre too, and which leave the cluster's other bonds whole. So an attack by another of the molecules, on another bond or on a capping group may be faster. Most of that search ran on a quicker network that we taught to copy the potential, which then refined the lowest. All structures are closed shells, so no path by way of radicals, or of the solid's own electrons and holes, was searched.", "structures_and_vibrations": "B3LYP-D4 in PySCF, in a C-PCM continuum of water with SMD's radii (but at least 2 Å for metals), then converged the lowest candidates, followed each saddle downhill to both its ends by relaxations in short steps, and gave the vibrations, by differences of its forces. Its basis is def2-SVP on H to F, and def2-TZVP on heavier atoms without the main groups' f functions, with diffuse functions on N, chalcogens and halogens. Every structure, vibration and energy here is from DFT or beyond. ", "energies": "Final energies are single points by PySCF, in the def2-TZVPD basis with density fitting, in SMD's continuum of water at 25 °C, with SMD18's radii for Br and I and at least 2 Å for each metal. Elements past Kr have def2's scalar-relativistic core potentials, and there is no other relativity, no spin–orbit coupling and no counterpoise correction. The second continuum is C-PCM, with 1.2 times the van der Waals radii (1.32 Å for H, and at least 2.4 Å for metals) and no surface tensions. The values in a vacuum are on the same structures. There most ions with two or more negative charges don't bind their last electrons, which only the basis holds in. CCSD(T) is a composite estimate of its basis limit in a vacuum, with ωB97M-V's solvation energy added: Hartree–Fock in quadruple zeta, MP2's correlation extrapolated from triple and quadruple zeta (both by PySCF), and Psi4's DLPNO-CCSD(T) less its local MP2 in triple zeta, with its normal cut-offs, but for a tight one on pairs and looser ones on triples. The bases are jun-cc-pV(n+d)Z for H, B to F and Al to Cl, cc-pwCVnZ for the d block, and aug-cc-pwCVnZ less its highest diffuse shell for the heavier p block, with core potentials from Cu on. The d block's outer cores and the heavier p block's d shells are correlated, and other cores are frozen. On 14 small reactions of ours, the local approximation was 0.014 eV (0.6% of their mean size) from canonical CCSD(T) on average, and at most 0.04 eV (3%), and bound every complex a little too weakly.", "charges_and_bond_orders": "Charges, Wiberg's bond orders (both in intrinsic atomic orbitals) and frontier levels are ωB97M-V's in SMD. Atoms are numbered by their lines in that point's own structure, and angles are in degrees.", "free_energies": "A free energy adds to each method's energy the zero-point and thermal terms of a rigid rotor and harmonic oscillator, with Grimme's free-rotor entropy for soft modes, at 1 mol/L. Each state is the lowest arrangement that was found for it, with no symmetry number or entropy of conformers, so values are for one bond. Changes of conformer and of hydrogen bonds, the moves of protons away from an intermediate's centre or within the reactants' and products' complexes, and a metal's uptake of water are all taken to be fast.", "barriers_and_rates": "The barrier is the largest rise in free energy along the path, from the separate reactants, their complex, or any intermediate that is reached before that rise's top. B3LYP-D4, with estimated thermal terms, judges which minima off the path are so reached. But where such a minimum seemed deep enough to raise the barrier, and its way in lay within about 30 kJ/mol of that top, ωB97M-V at 25 °C settles it for all methods. Every method's barrier is along the path that is lowest by ωB97M-V, which needn't be its own lowest. Rates are Eyring's, with no tunnelling or recrossing. The continuum is that of pure water at 25 °C at every temperature, which is a rough stand-in for a hot or concentrated bath, and its own entropy is counted in the energy. Bringing molecules together costs a gas's entropy here, so a barrier from the separate reactants probably grows too fast with temperature, by roughly 15 kJ/mol in 100 K, and these rates give no reliable activation energy."}, "known_errors": "These calculations missed their check against measurements, in every method. On 31 measured rates of molecules in water, ωB97M-V's barriers are 13 kJ/mol (17%) off on average, which is over a hundredfold in rate. It orders 49 of 53 clearly different pairs of molecules' rates rightly, but its differences are about as far off as the measured ones are large. Against 19 etch rates of Si, Ge and their compounds, each taken as one site's barrier, it's 27 kJ/mol (30%) off, and orders only 16 of 21 clear pairs rightly, so it doesn't predict selectivities. Its 22 activation energies are 30 kJ/mol (51%) too low on average. No molecule tested an oxidation, fluoride's attack on Si, or any bond of Si or Ge but Si–O, and nothing tested HfO₂, ZrO₂, a low-k film or any III–V compound but AlN. For Si–O bonds, ωB97M-V's barriers are 13 kJ/mol (19%) too high on average for four methylsiloxanes with H₃O⁺ and OH⁻, but 30 (30%) too low against six etch rates of silica. Water's own path also runs in such a bath, so a barrier above water's doesn't mean that this etchant slows the step. In our own tests, three new searches in place of the one, with an earlier and less thorough way of following them up, moved 102 barriers by 4 kJ/mol (6%) on average, 13 of them by over 10, and by at most 26. Converging and vibrating the structures again in a triple-zeta basis on every atom moved 21 smaller cases' barriers by 1.2 kJ/mol (1.4%) on average, and by at most 4. The forces leave out the grid's response. Adding it, on a finer grid, moved 34 structures' free energies by 0.3 kJ/mol on average (0.4% of a typical barrier), and by at most 3.", "separate_reactants": {"about": "The zero of every level is the cluster alone at 1 mol/L, and the etchant together with its waters at 1 mol/L, each in the continuum.", "cluster": {"centre": "Si6", "centre's_charge": 1.98, "centre's_neighbours": [{"atoms": "Si6–O5", "group": "O(P), which leaves", "length_ang": 1.662, "bond_order": 0.63, "charge": -0.98, "hydrogen_bonds_accepted": 0}, {"atoms": "Si6–O7", "group": "OH", "length_ang": 1.619, "bond_order": 0.78, "charge": -0.9, "hydrogen_bonds_accepted": 0, "angle_from_the_leaving_atom": 111}, {"atoms": "Si6–O8", "group": "OH", "length_ang": 1.632, "bond_order": 0.75, "charge": -0.9, "hydrogen_bonds_accepted": 1, "angle_from_the_leaving_atom": 101}, {"atoms": "Si6–O9", "group": "OH", "length_ang": 1.617, "bond_order": 0.79, "charge": -0.9, "hydrogen_bonds_accepted": 0, "angle_from_the_leaving_atom": 110}], "highest_filled_eV": -11.441, "lowest_empty_eV": 0.511}, "etchant_with_its_waters": {"molecules": "NH₃ + 4 H₂O", "highest_filled_eV": -10.638, "imaginary_modes_counted_as_real_per_cm": ["34i"]}}, "mechanism": "associative: the centre takes a new group, and the bond breaks afterwards", "lowest_path_found": [{"point": "the reactants' complex", "molecules": "SiH₄PO₇⁻ + NH₄⁺ + 4 H₂O", "free_energy_at_25_C_kJ_per_mol": {"ωB97M-V": -60.1, "PBE0-D3(BJ)": -72.1, "r²SCAN-D4": -73.3, "LC-ωPBE-D3(BJ)": -65.0, "ωB97M-V in C-PCM": -54.8}, "energy_without_thermal_terms_by_ωB97M-V_kJ_per_mol": -138.4, "centre": "Si6", "centre's_charge": 1.95, "centre's_neighbours": [{"atoms": "Si6–O5", "group": "O(P), which leaves", "length_ang": 1.653, "bond_order": 0.67, "charge": -0.99, "hydrogen_bonds_accepted": 0}, {"atoms": "Si6–O7", "group": "OH", "length_ang": 1.623, "bond_order": 0.78, "charge": -0.94, "hydrogen_bonds_accepted": 0, "angle_from_the_leaving_atom": 110}, {"atoms": "Si6–O8", "group": "OH", "length_ang": 1.635, "bond_order": 0.75, "charge": -0.92, "hydrogen_bonds_accepted": 0, "angle_from_the_leaving_atom": 107}, {"atoms": "Si6–O9", "group": "OH", "length_ang": 1.622, "bond_order": 0.78, "charge": -0.94, "hydrogen_bonds_accepted": 0, "angle_from_the_leaving_atom": 112}]}, {"point": "saddle 1", "what": "Between the two ends of its descents, Si6–O12 forms and H15 moves from O12 to O3.", "unstable_mode_per_cm": "693i", "that_mode_mostly_changes": ["O12–H15", "O3–H15"], "free_energy_at_25_C_kJ_per_mol": {"ωB97M-V": -9.8, "PBE0-D3(BJ)": -21.0, "r²SCAN-D4": -25.5, "LC-ωPBE-D3(BJ)": -16.7, "ωB97M-V in C-PCM": -10.4}, "energy_without_thermal_terms_by_ωB97M-V_kJ_per_mol": -86.8, "centre": "Si6", "centre's_charge": 1.88, "centre's_neighbours": [{"atoms": "Si6–O5", "group": "O(P), which leaves", "length_ang": 1.699, "bond_order": 0.6, "charge": -0.99, "hydrogen_bonds_accepted": 0}, {"atoms": "Si6–O7", "group": "OH", "length_ang": 1.682, "bond_order": 0.68, "charge": -0.88, "hydrogen_bonds_accepted": 1, "angle_from_the_leaving_atom": 117}, {"atoms": "Si6–O8", "group": "OH", "length_ang": 1.735, "bond_order": 0.59, "charge": -0.91, "hydrogen_bonds_accepted": 1, "angle_from_the_leaving_atom": 88}, {"atoms": "Si6–O9", "group": "OH", "length_ang": 1.675, "bond_order": 0.72, "charge": -0.92, "hydrogen_bonds_accepted": 0, "angle_from_the_leaving_atom": 120}, {"atoms": "Si6–O12", "group": "OH", "length_ang": 1.861, "bond_order": 0.46, "charge": -0.81, "hydrogen_bonds_accepted": 1, "angle_from_the_leaving_atom": 89}], "other_changing_bonds": [{"atoms": "O3–H15", "length_ang": 1.167, "bond_order": 0.46}, {"atoms": "O12–H15", "length_ang": 1.254, "bond_order": 0.38}]}, {"point": "intermediate 1", "what": "an adduct", "molecules": "SiH₆PO₈⁻ + NH₄⁺ + 3 H₂O", "free_energy_at_25_C_kJ_per_mol": {"ωB97M-V": -18.1, "PBE0-D3(BJ)": -22.7, "r²SCAN-D4": -25.6, "LC-ωPBE-D3(BJ)": -21.0, "ωB97M-V in C-PCM": -18.7}, "energy_without_thermal_terms_by_ωB97M-V_kJ_per_mol": -104.9, "centre": "Si6", "centre's_charge": 1.88, "centre's_neighbours": [{"atoms": "Si6–O5", "group": "O(P), which leaves", "length_ang": 1.827, "bond_order": 0.46, "charge": -0.99, "hydrogen_bonds_accepted": 0}, {"atoms": "Si6–O7", "group": "OH", "length_ang": 1.691, "bond_order": 0.66, "charge": -0.87, "hydrogen_bonds_accepted": 1, "angle_from_the_leaving_atom": 87}, {"atoms": "Si6–O8", "group": "OH", "length_ang": 1.681, "bond_order": 0.67, "charge": -0.89, "hydrogen_bonds_accepted": 1, "angle_from_the_leaving_atom": 85}, {"atoms": "Si6–O9", "group": "OH", "length_ang": 1.739, "bond_order": 0.61, "charge": -0.96, "hydrogen_bonds_accepted": 0, "angle_from_the_leaving_atom": 176}, {"atoms": "Si6–O12", "group": "OH", "length_ang": 1.695, "bond_order": 0.66, "charge": -0.88, "hydrogen_bonds_accepted": 1, "angle_from_the_leaving_atom": 87}]}, {"point": "saddle 2", "what": "Between the two ends of its descents, Si6–O5 breaks.", "unstable_mode_per_cm": "134i", "that_mode_mostly_changes": ["O5–Si6"], "free_energy_at_25_C_kJ_per_mol": {"ωB97M-V": -19.8, "PBE0-D3(BJ)": -19.6, "r²SCAN-D4": -26.6, "LC-ωPBE-D3(BJ)": -19.6, "ωB97M-V in C-PCM": -16.3}, "energy_without_thermal_terms_by_ωB97M-V_kJ_per_mol": -98.5, "note": "By ωB97M-V, with the thermal terms, it lies under a neighbouring minimum, and so is no barrier from that side.", "centre": "Si6", "centre's_charge": 1.91, "centre's_neighbours": [{"atoms": "Si6–O5", "group": "O(P), which leaves", "length_ang": 2.297, "bond_order": 0.2, "charge": -1.01, "hydrogen_bonds_accepted": 1}, {"atoms": "Si6–O7", "group": "OH", "length_ang": 1.676, "bond_order": 0.69, "charge": -0.94, "hydrogen_bonds_accepted": 0, "angle_from_the_leaving_atom": 175}, {"atoms": "Si6–O8", "group": "OH", "length_ang": 1.669, "bond_order": 0.68, "charge": -0.88, "hydrogen_bonds_accepted": 1, "angle_from_the_leaving_atom": 81}, {"atoms": "Si6–O9", "group": "OH", "length_ang": 1.636, "bond_order": 0.77, "charge": -0.93, "hydrogen_bonds_accepted": 0, "angle_from_the_leaving_atom": 81}, {"atoms": "Si6–O13", "group": "OH", "length_ang": 1.663, "bond_order": 0.69, "charge": -0.89, "hydrogen_bonds_accepted": 1, "angle_from_the_leaving_atom": 77}]}, {"point": "the products' complex", "molecules": "H₂PO₄⁻ + SiH₄O₄ + NH₄⁺ + 3 H₂O", "free_energy_at_25_C_kJ_per_mol": {"ωB97M-V": -55.9, "PBE0-D3(BJ)": -66.7, "r²SCAN-D4": -69.8, "LC-ωPBE-D3(BJ)": -59.3, "ωB97M-V in C-PCM": -50.1}, "energy_without_thermal_terms_by_ωB97M-V_kJ_per_mol": -133.7, "centre": "Si6", "centre's_charge": 1.94, "centre's_neighbours": [{"atoms": "Si6–O5", "group": "OH(P), which leaves", "length_ang": 4.433, "bond_order": 0, "charge": -0.89, "hydrogen_bonds_accepted": 0}, {"atoms": "Si6–O7", "group": "OH", "length_ang": 1.644, "bond_order": 0.72, "charge": -0.91, "hydrogen_bonds_accepted": 1}, {"atoms": "Si6–O8", "group": "OH", "length_ang": 1.635, "bond_order": 0.75, "charge": -0.92, "hydrogen_bonds_accepted": 0}, {"atoms": "Si6–O9", "group": "OH", "length_ang": 1.633, "bond_order": 0.76, "charge": -0.94, "hydrogen_bonds_accepted": 0}, {"atoms": "Si6–O13", "group": "OH", "length_ang": 1.632, "bond_order": 0.76, "charge": -0.94, "hydrogen_bonds_accepted": 0}]}], "barrier": {"at_25_C_kJ_per_mol": {"ωB97M-V": 50.3, "PBE0-D3(BJ)": 52.5, "r²SCAN-D4": 47.9, "LC-ωPBE-D3(BJ)": 48.3, "ωB97M-V in C-PCM": 44.3}, "range_over_the_methods_kJ_per_mol": 8.2, "that_range_as_percent_of_ωB97M-V's_barrier": 16, "by_ωB97M-V_it_runs": "from the reactants' complex to saddle 1", "its_parts_by_ωB97M-V_kJ_per_mol": {"energy_in_a_vacuum": 8.8, "the_continuum": 42.9, "zero_point_energy": -6.5, "thermal_enthalpy": -4.0, "minus_T_times_entropy": 9.2}, "the_same_rise_by_the_structures'_B3LYP-D4_kJ_per_mol": 65.2}, "rates": [{"celsius": 25, "barrier_by_ωB97M-V_kJ_per_mol": 50.3, "log10_of_the_rate_per_second_with_1_mol_per_L_of_etchant": {"ωB97M-V": 4.0, "PBE0-D3(BJ)": 3.6, "r²SCAN-D4": 4.4, "LC-ωPBE-D3(BJ)": 4.3, "ωB97M-V in C-PCM": 5.0}, "log10_of_the_dilute_rate_constant_from_the_separate_reactants_by_ωB97M-V_L_per_mol_s": "so high that the reactants' meeting would limit it"}, {"celsius": 80, "barrier_by_ωB97M-V_kJ_per_mol": 51.8, "log10_of_the_rate_per_second_with_1_mol_per_L_of_etchant": {"ωB97M-V": 5.2, "PBE0-D3(BJ)": 5.1, "r²SCAN-D4": 5.6, "LC-ωPBE-D3(BJ)": 5.5, "ωB97M-V in C-PCM": 6.1}}], "another_path": {"mechanism": "associative: the centre takes a new group, and the bond breaks afterwards", "points": ["the reactants' complex", {"point": "saddle 3", "what": "Between the two ends of its descents, Si6–O12 forms.", "unstable_mode_per_cm": "91i", "that_mode_mostly_changes": ["Si6–O12"], "free_energy_at_25_C_kJ_per_mol": {"ωB97M-V": -17.9, "PBE0-D3(BJ)": -20.8, "r²SCAN-D4": -26.7, "LC-ωPBE-D3(BJ)": -18.4, "ωB97M-V in C-PCM": -8.8}, "energy_without_thermal_terms_by_ωB97M-V_kJ_per_mol": -103.5, "note": "By ωB97M-V, with the thermal terms, it lies under a neighbouring minimum, and so is no barrier from that side.", "centre": "Si6", "centre's_charge": 1.89, "centre's_neighbours": [{"atoms": "Si6–O5", "group": "O(P), which leaves", "length_ang": 1.711, "bond_order": 0.6, "charge": -0.99, "hydrogen_bonds_accepted": 0}, {"atoms": "Si6–O7", "group": "OH", "length_ang": 1.647, "bond_order": 0.74, "charge": -0.91, "hydrogen_bonds_accepted": 0, "angle_from_the_leaving_atom": 95}, {"atoms": "Si6–O8", "group": "OH", "length_ang": 1.637, "bond_order": 0.76, "charge": -0.94, "hydrogen_bonds_accepted": 0, "angle_from_the_leaving_atom": 101}, {"atoms": "Si6–O9", "group": "OH", "length_ang": 1.661, "bond_order": 0.71, "charge": -0.9, "hydrogen_bonds_accepted": 1, "angle_from_the_leaving_atom": 99}, {"atoms": "Si6–O12", "group": "OH₂", "length_ang": 2.23, "bond_order": 0.23, "charge": -0.73, "hydrogen_bonds_accepted": 0, "angle_from_the_leaving_atom": 177}]}, {"point": "intermediate 2", "what": "an adduct", "molecules": "SiH₆PO₈⁻ + NH₄⁺ + 3 H₂O", "free_energy_at_25_C_kJ_per_mol": {"ωB97M-V": -16.0, "PBE0-D3(BJ)": -20.9, "r²SCAN-D4": -26.9, "LC-ωPBE-D3(BJ)": -18.8, "ωB97M-V in C-PCM": -5.9}, "energy_without_thermal_terms_by_ωB97M-V_kJ_per_mol": -106.5, "centre": "Si6", "centre's_charge": 1.88, "centre's_neighbours": [{"atoms": "Si6–O5", "group": "O(P), which leaves", "length_ang": 1.764, "bond_order": 0.55, "charge": -1.0, "hydrogen_bonds_accepted": 0}, {"atoms": "Si6–O7", "group": "OH", "length_ang": 1.661, "bond_order": 0.72, "charge": -0.92, "hydrogen_bonds_accepted": 0, "angle_from_the_leaving_atom": 93}, {"atoms": "Si6–O8", "group": "OH", "length_ang": 1.654, "bond_order": 0.74, "charge": -0.94, "hydrogen_bonds_accepted": 0, "angle_from_the_leaving_atom": 97}, {"atoms": "Si6–O9", "group": "OH", "length_ang": 1.665, "bond_order": 0.7, "charge": -0.91, "hydrogen_bonds_accepted": 1, "angle_from_the_leaving_atom": 96}, {"atoms": "Si6–O12", "group": "OH₂", "length_ang": 1.955, "bond_order": 0.35, "charge": -0.7, "hydrogen_bonds_accepted": 0, "angle_from_the_leaving_atom": 176}]}, {"point": "saddle 4", "what": "Between the two ends of its descents, H15 moves from O12 to O3.", "unstable_mode_per_cm": "619i", "that_mode_mostly_changes": ["O12–H15", "O3–H15"], "free_energy_at_25_C_kJ_per_mol": {"ωB97M-V": -7.9, "PBE0-D3(BJ)": -17.7, "r²SCAN-D4": -22.2, "LC-ωPBE-D3(BJ)": -14.8, "ωB97M-V in C-PCM": -3.8}, "energy_without_thermal_terms_by_ωB97M-V_kJ_per_mol": -84.0, "centre": "Si6", "centre's_charge": 1.88, "centre's_neighbours": [{"atoms": "Si6–O5", "group": "O(P), which leaves", "length_ang": 1.705, "bond_order": 0.59, "charge": -0.99, "hydrogen_bonds_accepted": 0}, {"atoms": "Si6–O7", "group": "OH", "length_ang": 1.691, "bond_order": 0.67, "charge": -0.89, "hydrogen_bonds_accepted": 1, "angle_from_the_leaving_atom": 118}, {"atoms": "Si6–O8", "group": "OH", "length_ang": 1.746, "bond_order": 0.59, "charge": -0.91, "hydrogen_bonds_accepted": 1, "angle_from_the_leaving_atom": 88}, {"atoms": "Si6–O9", "group": "OH", "length_ang": 1.673, "bond_order": 0.72, "charge": -0.91, "hydrogen_bonds_accepted": 0, "angle_from_the_leaving_atom": 119}, {"atoms": "Si6–O12", "group": "OH", "length_ang": 1.829, "bond_order": 0.48, "charge": -0.81, "hydrogen_bonds_accepted": 1, "angle_from_the_leaving_atom": 89}], "other_changing_bonds": [{"atoms": "O3–H15", "length_ang": 1.155, "bond_order": 0.47}, {"atoms": "O12–H15", "length_ang": 1.264, "bond_order": 0.36}]}, "intermediate 1", "saddle 2", "the products' complex"], "barrier_at_25_C_kJ_per_mol": {"ωB97M-V": 52.3, "PBE0-D3(BJ)": 54.4, "r²SCAN-D4": 51.2, "LC-ωPBE-D3(BJ)": 50.2, "ωB97M-V in C-PCM": 51.0}}, "net_reaction": {"about": "That bond's reaction with the neutral reagent, between separate molecules in the continuum with no explicit water, each at 1 mol/L but for water, which is pure. Against eight measured equilibria, ωB97M-V's net reactions are 28 kJ/mol (109%) too favourable for the four in which HF replaces a borate's OH, and 6 (47%) off on average for the rest.", "smiles": "O + O=P(O)(O)O[Si](O)(O)O >> O=P(O)(O)O + O[Si](O)(O)O", "free_energy_at_25_C_kJ_per_mol": {"ωB97M-V": -7.4, "PBE0-D3(BJ)": -7.0, "r²SCAN-D4": -8.4, "LC-ωPBE-D3(BJ)": -5.6, "CCSD(T)": -5.8, "ωB97M-V in C-PCM": -5.6}, "energy_without_thermal_terms_by_ωB97M-V_kJ_per_mol": 11.2}, "other_saddles_or_held_points": {"about": "These are the structures' own B3LYP-D4 energies, with no thermal terms, above the reactants' complex. None is on the paths above.", "list": [{"between": ["the products' complex", "intermediate 2"], "is_a_saddle": true, "energy_kJ_per_mol": 80.7, "changing_bonds_ang": ["O–Si 2.31", "O–H 1.54", "O–H 1.03"]}]}, "starts_in_the_search": 10782, "series": ["Si(OH)₃ bound to a glass's dopant through O, in which what changes is the group that leaves", "Si(OH)₃–OPO(OH)₂ with each etchant"], "structures_ang": {"the separate cluster": ["O -0.582 2.115 -0.240", "P 0.172 1.199 -1.285", "O 1.062 1.993 -2.139", "O -0.923 0.339 -2.044", "O 0.894 0.078 -0.455", "Si 0.481 -0.945 0.788", "O 0.092 -2.417 0.239", "O -0.746 -0.121 1.479", "O 1.769 -1.212 1.728", "H -0.997 1.615 0.496", "H -1.496 0.835 -2.657", "H -0.673 -2.530 -0.346", "H -1.244 -0.471 2.234", "H 2.190 -0.479 2.203"], "the reactants' complex": ["O -0.934 0.953 -2.208", "P 0.052 1.150 -1.100", "O 0.559 2.651 -1.166", "O 1.226 0.196 -1.039", "O -0.733 1.069 0.297", "Si -0.619 0.353 1.782", "O -0.673 -1.261 1.617", "O -1.830 0.953 2.703", "O 0.726 0.796 2.573", "O -1.997 -2.398 -0.406", "N 0.671 -2.477 -1.358", "O 2.492 3.280 0.515", "O -3.183 -0.439 -1.792", "O 2.911 0.613 0.996", "H 1.285 2.898 -0.510", "H 1.593 0.683 2.108", "H -1.218 -1.682 0.899", "H -2.745 0.728 2.476", "H 0.933 -1.461 -1.248", "H -2.594 -3.142 -0.239", "H -2.522 -1.713 -0.908", "H 0.810 -2.773 -2.330", "H -0.332 -2.588 -1.092", "H 1.254 -3.056 -0.746", "H 2.799 2.386 0.794", "H 2.141 3.690 1.321", "H -2.376 0.124 -1.943", "H -3.777 0.103 -1.251", "H 2.413 0.350 0.175", "H 3.667 0.014 1.082"], "saddle 1": ["O -1.616 2.349 -1.138", "P -0.784 2.000 0.049", "O 0.001 3.179 0.667", "O -1.639 1.400 1.236", "O 0.274 0.894 -0.319", "Si 1.804 0.368 0.198", "O 1.874 -0.422 1.681", "O 1.529 -1.116 -0.657", "O 3.177 0.783 -0.668", "O -1.775 0.597 -3.201", "N -1.042 -1.603 -1.545", "O 2.037 1.983 1.093", "O -2.226 -1.129 1.030", "O -0.108 -2.225 2.257", "H 1.046 2.737 0.942", "H -1.935 0.438 1.132", "H 2.056 0.165 2.430", "H 2.139 -1.837 -0.448", "H 3.412 0.136 -1.349", "H -1.094 0.833 -3.849", "H -1.701 1.281 -2.488", "H -1.182 -2.521 -1.975", "H -1.301 -0.850 -2.220", "H -0.040 -1.483 -1.254", "H 2.845 2.449 0.832", "H -1.631 -1.518 -0.696", "H -1.505 -1.577 1.555", "H -3.069 -1.439 1.396", "H -0.171 -2.286 3.222", "H 0.627 -1.586 2.085"], "intermediate 1": ["O -1.082 1.760 -2.147", "P -0.332 1.779 -0.858", "O 0.804 2.896 -0.856", "O -1.323 2.184 0.300", "O 0.348 0.459 -0.477", "Si 2.001 -0.221 -0.102", "O 1.668 0.080 1.528", "O 1.432 -1.626 -0.832", "O 3.539 -0.976 0.197", "O -2.475 -0.497 -2.716", "N -1.355 -2.066 -0.623", "O 2.645 1.062 -1.002", "O -2.256 -1.102 1.914", "O -0.591 1.031 2.517", "H 1.689 2.445 -0.967", "H -1.053 1.845 1.213", "H 2.341 -0.257 2.136", "H 2.068 -2.355 -0.802", "H 4.202 -0.431 0.644", "H -3.417 -0.301 -2.602", "H -2.009 0.359 -2.533", "H -1.605 -3.055 -0.706", "H -1.677 -1.704 0.301", "H -1.815 -1.524 -1.388", "H 3.610 1.072 -1.075", "H -0.321 -1.955 -0.702", "H -1.716 -0.332 2.204", "H -3.159 -0.757 1.838", "H -0.468 1.498 3.358", "H 0.304 0.688 2.235"], "saddle 2": ["O -0.801 1.498 -2.195", "P -1.068 0.160 -1.368", "O -0.925 -1.024 -2.280", "O -2.580 0.234 -0.874", "O -0.167 0.183 -0.152", "Si 1.357 1.620 0.790", "O 2.412 2.632 1.610", "O 0.787 2.605 -0.430", "O 2.378 0.426 0.332", "O -1.169 -3.484 -1.099", "N 0.031 -2.232 1.142", "O 1.830 -1.587 -1.544", "O 0.268 1.378 2.022", "O -2.481 1.426 1.495", "H 2.423 -1.530 -2.308", "H -1.158 -2.619 -1.580", "H 3.297 2.735 1.232", "H 1.158 3.500 -0.448", "H -0.417 -2.858 0.435", "H -2.106 -3.712 -1.008", "H -2.746 2.359 1.503", "H -0.473 -2.286 2.032", "H 1.007 -2.509 1.288", "H -0.012 -1.256 0.753", "H 2.074 -0.248 -0.319", "H 0.929 -1.473 -1.914", "H -2.644 0.723 0.004", "H 0.519 1.809 2.854", "H -1.512 1.431 1.679", "H -0.212 2.097 -1.653"], "the products' complex": ["O -1.444 1.400 1.372", "P -2.020 0.166 0.725", "O -3.543 -0.061 1.164", "O -2.032 0.147 -0.782", "O -1.303 -1.138 1.292", "Si 1.206 1.648 -1.074", "O 1.936 0.286 -0.514", "O 2.277 2.496 -1.973", "O 0.675 2.553 0.178", "O 1.617 -2.082 -1.873", "N -1.181 -2.176 -2.039", "O 1.243 -0.663 1.898", "O 0.009 1.289 -2.125", "O 0.271 1.261 3.491", "H -3.688 -0.040 2.126", "H 3.165 2.647 -1.617", "H 1.734 -0.030 0.408", "H -1.497 -2.193 -3.014", "H -0.116 2.196 0.662", "H 2.054 -2.026 -2.736", "H 1.792 -1.214 -1.437", "H -1.552 -1.318 -1.562", "H -0.131 -2.168 -2.010", "H -1.532 -3.014 -1.564", "H 1.787 -1.344 2.323", "H 1.064 0.037 2.583", "H -0.796 0.884 -1.708", "H -0.330 -1.026 1.502", "H -0.420 1.381 2.792", "H 0.755 2.100 3.513"], "saddle 3": ["O -0.821 1.882 -2.605", "P 0.497 1.848 -1.893", "O 1.302 3.147 -2.394", "O 1.353 0.610 -2.072", "O 0.298 2.091 -0.347", "Si 0.369 1.136 1.070", "O 0.913 2.358 2.031", "O -1.192 0.663 1.208", "O 1.460 -0.012 0.572", "O 0.555 -2.591 0.424", "N -0.096 -1.750 -2.231", "O 0.497 -0.013 2.977", "O -2.806 1.147 -0.920", "O -0.845 -2.349 2.781", "H 2.210 3.207 -2.050", "H 1.661 0.094 -0.392", "H 0.957 2.158 2.977", "H -1.789 0.882 0.444", "H 0.456 -0.854 -2.262", "H 1.277 -3.236 0.480", "H 0.977 -1.706 0.560", "H 0.197 -2.375 -2.989", "H -1.094 -1.541 -2.335", "H 0.073 -2.204 -1.308", "H -0.041 -0.852 2.947", "H 1.400 -0.299 3.191", "H -3.396 1.903 -0.782", "H -2.141 1.454 -1.591", "H -1.789 -2.226 2.601", "H -0.442 -2.571 1.908"], "intermediate 2": ["O -1.540 0.482 -1.920", "P -0.245 1.189 -2.277", "O -0.585 2.556 -3.069", "O 0.745 0.376 -3.067", "O 0.406 1.781 -0.984", "Si 0.254 1.499 0.751", "O 0.740 3.043 1.129", "O -1.339 1.056 0.740", "O 1.388 0.282 0.823", "O 0.225 -2.143 1.228", "N -1.410 -2.144 -1.101", "O 0.071 1.314 2.688", "O 2.759 -0.349 -1.432", "O -0.855 -1.004 3.472", "H -0.930 2.401 -3.964", "H 1.895 0.097 -0.012", "H 0.967 3.571 0.350", "H -1.663 0.854 -0.168", "H -0.804 -2.200 -0.251", "H 0.876 -2.854 1.329", "H 0.747 -1.311 1.093", "H -1.023 -2.744 -1.837", "H -1.455 -1.146 -1.443", "H -2.353 -2.472 -0.870", "H -0.305 0.432 3.013", "H 0.882 1.480 3.195", "H 2.872 -1.310 -1.470", "H 2.060 -0.139 -2.107", "H -1.824 -1.032 3.447", "H -0.555 -1.566 2.716"], "saddle 4": ["O -1.635 2.182 -0.594", "P -0.446 1.748 0.184", "O 0.664 2.810 0.377", "O -0.925 1.267 1.621", "O 0.259 0.507 -0.476", "Si 1.794 -0.236 -0.490", "O 2.420 -0.775 0.986", "O 0.983 -1.741 -0.844", "O 2.695 -0.228 -1.899", "O -2.628 -0.982 1.569", "N -1.776 -1.746 -1.061", "O 2.534 1.390 -0.101", "O -2.488 0.553 -2.607", "O 1.086 0.473 3.083", "H 1.661 2.254 0.198", "H -0.163 0.997 2.239", "H 2.230 -1.708 1.167", "H 1.542 -2.514 -1.003", "H 2.506 -0.978 -2.481", "H -2.105 -0.156 1.646", "H -3.553 -0.698 1.623", "H -2.166 -2.632 -1.396", "H -2.151 -1.532 -0.113", "H -2.046 -0.974 -1.708", "H 3.254 1.371 0.546", "H -0.730 -1.807 -1.009", "H -2.171 1.197 -1.926", "H -1.918 0.702 -3.377", "H 1.605 1.214 3.433", "H 1.670 0.041 2.414"]}, "run_times": ["search by a learned potential (OrbMol-v2) plus a model of solvation (30 atoms): 811 s on 32 vCPUs (AMD EPYC).", "convergence of saddles, with the descents to their ends, by B3LYP-D4 in C-PCM water, in PySCF, 5 runs (30 atoms): 628 to 1,526 s each on 16 vCPUs (AMD EPYC, Intel Xeon).", "relaxation of the lowest candidates by B3LYP-D4 in C-PCM water, in PySCF, 4 runs (30 atoms): 323 to 756 s each on 16 vCPUs (AMD EPYC, Intel Xeon).", "vibrations by B3LYP-D4 in C-PCM water, in PySCF, 8 runs (30 atoms): 672 to 1,019 s each on 32 vCPUs (AMD EPYC, Intel Xeon).", "def2-TZVPD single points in PySCF, in four functionals in SMD water, and in ωB97M-V also in C-PCM and a vacuum, 9 runs (30 atoms): 745 to 1,333 s each on 8 vCPUs (AMD EPYC, Intel Xeon).", "search by a learned potential (OrbMol-v2) plus a model of solvation, 2 runs (14 to 16 atoms): 189 to 433 s each on 16 vCPUs (AMD EPYC).", "relaxation of the lowest candidates by B3LYP-D4 in C-PCM water, in PySCF (14 atoms): 173 s on 8 vCPUs (Intel Xeon).", "vibrations by B3LYP-D4 in C-PCM water, in PySCF (14 atoms): 196 s on 16 vCPUs (AMD EPYC).", "relaxation of the lowest candidates by B3LYP-D4 in C-PCM water, in PySCF, 4 runs (3 to 16 atoms): 17 to 155 s each on 4 vCPUs (AMD EPYC).", "vibrations by B3LYP-D4 in C-PCM water, in PySCF, 4 runs (3 to 16 atoms): 7 to 267 s each on 4 vCPUs (AMD EPYC).", "search by a learned potential (OrbMol-v2) plus a model of solvation, 3 runs (3 to 9 atoms): 10 to 208 s each on 4 vCPUs (AMD EPYC).", "def2-TZVPD single points in PySCF, in four functionals in SMD water, and in ωB97M-V also in C-PCM and a vacuum, 5 runs (3 to 16 atoms): 18 to 249 s each on 4 vCPUs (AMD EPYC, Intel Xeon)."]}